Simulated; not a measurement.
{"formula": "Cu2MgSiSeS3", "space_group": "Cm", "property": "band gap", "method": {"name": "HSE06, without phonons or spin–orbit coupling, but for the values that name the coupling", "program": "dft", "known_error": "In our tests on 80 compounds of Cu or Ag, HSE06 missed the measured gap by 0.35 eV on average, and was usually too narrow."}, "values": {"band_gap_eV": 2.69, "gap_type": "direct", "valence_top_at": "Γ", "conduction_bottom_at": "Γ", "least_direct_gap_eV": 2.69, "band_gap_with_spin_orbit_eV": 2.68}, "structure": {"cell": {"a": 7.73, "b": 7.721, "c": 6.441, "beta": 126.3}, "sites": [["Cu", "4b", 0, 0.236, 0], ["Mg", "2a", 0.4919, 0, 0.4728], ["Si", "2a", 0.9838, 0, 0.4828], ["Se", "2a", 0.3495, 0, 0.7463], ["S", "2a", 0.8866, 0, 0.7335], ["S", "4b", 0.364, 0.2769, 0.2341]], "relaxed_in": "r²SCAN", "starting_structure": "a calculated one from the Open Quantum Materials Database"}, "ground_state": {"method": "r²SCAN", "program": "dft", "energy_above_hull_meV_per_atom": 15, "band_gap_eV": 1.89, "magnetic_order": "none"}, "notes_on_the_results": {"notes": ["The gap with spin–orbit coupling is HSE06's, less the 0.01 eV that the coupling takes from the gap in r²SCAN on this structure."]}, "run_times": {"this_property": ["HSE06 single point with band energies (8 atoms, 60 k-points, bands at 3 k-points): 39 s on 16 vCPUs (AMD EPYC).", "r²SCAN+SOC single point with band energies (8 atoms, 60 k-points, with a search for the band edges): 84 s on 16 vCPUs (Intel Xeon).", "Together these used 33 vCPU-minutes.", "Of these, the runs added for a study of the band edges with spin–orbit coupling used 22 vCPU-minutes."]}}